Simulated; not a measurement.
{"formula": "CsKMo3O10", "space_group": "P-1", "property": "electric field gradients and quadrupole couplings", "method": {"name": "r²SCAN", "program": "dft", "known_error": "In our tests on 74 crystals, 83 quadrupole couplings of various elements lay typically 10% from the measured ones, and within 25% four times in five, though small ones can be far off."}, "notes": ["The gradients are for atoms at rest. Vzz is the tensor's principal value of largest size. A coupling is the size of eQVzz/h, for the isotope's tabulated quadrupole moment Q (Stone, IAEA, INDC(NDS)-0833, 2021). A site's number counts its element's sites in the structure's order.", "The remaining notes are on the crystal's structure and ground state.", "In a wide-gap oxide of Ti, V, Nb, Ta, Mo or W, the gap in r²SCAN is typically 0 to 15% below the measured edge of absorption, by our tests."], "caution": "Some of these results are doubtful; see the notes after them.", "values": {"sites": {"Cs": {"Vzz_1e21_V_per_m2": 2.7, "asymmetry": 0.58, "isotope": "133Cs", "quadrupole_coupling_size_MHz": 0.224, "highest_NQR_line_MHz": 0.046}, "K": {"Vzz_1e21_V_per_m2": 2.02, "asymmetry": 0.45, "Vzz_axis": "at 85° to its shortest bond (to O)", "isotope": "39K", "quadrupole_coupling_size_MHz": 2.94, "highest_NQR_line_MHz": 1.52}, "Mo1": {"Vzz_1e21_V_per_m2": 7.81, "asymmetry": 0.82, "isotope": "95Mo", "quadrupole_coupling_size_MHz": 4.15, "highest_NQR_line_MHz": 1.13}, "Mo2": {"Vzz_1e21_V_per_m2": 6.95, "asymmetry": 0.86, "isotope": "95Mo", "quadrupole_coupling_size_MHz": 3.7, "highest_NQR_line_MHz": 1.0}, "Mo3": {"Vzz_1e21_V_per_m2": 9.73, "asymmetry": 0.52, "isotope": "95Mo", "quadrupole_coupling_size_MHz": 5.18, "highest_NQR_line_MHz": 1.48}, "O1": {"Vzz_1e21_V_per_m2": 3.94, "asymmetry": 0.79, "isotope": "17O", "quadrupole_coupling_size_MHz": 2.44, "highest_NQR_line_MHz": 0.668}, "O2": {"Vzz_1e21_V_per_m2": 6.08, "asymmetry": 0.65, "isotope": "17O", "quadrupole_coupling_size_MHz": 3.76, "highest_NQR_line_MHz": 1.05}, "O3": {"Vzz_1e21_V_per_m2": 2.41, "asymmetry": 0.67, "isotope": "17O", "quadrupole_coupling_size_MHz": 1.49, "highest_NQR_line_MHz": 0.417}, "O4": {"Vzz_1e21_V_per_m2": 3.46, "asymmetry": 0.22, "isotope": "17O", "quadrupole_coupling_size_MHz": 2.14, "highest_NQR_line_MHz": 0.636}, "O5": {"Vzz_1e21_V_per_m2": 3.88, "asymmetry": 0.92, "isotope": "17O", "quadrupole_coupling_size_MHz": 2.4, "highest_NQR_line_MHz": 0.644}, "O6": {"Vzz_1e21_V_per_m2": -2.08, "asymmetry": 0.97, "isotope": "17O", "quadrupole_coupling_size_MHz": 1.29, "highest_NQR_line_MHz": 0.343}, "O7": {"Vzz_1e21_V_per_m2": 3.95, "asymmetry": 0.52, "isotope": "17O", "quadrupole_coupling_size_MHz": 2.44, "highest_NQR_line_MHz": 0.7}, "O8": {"Vzz_1e21_V_per_m2": -4.98, "asymmetry": 0.4, "isotope": "17O", "quadrupole_coupling_size_MHz": 3.08, "highest_NQR_line_MHz": 0.898}, "O9": {"Vzz_1e21_V_per_m2": 3.62, "asymmetry": 0.41, "isotope": "17O", "quadrupole_coupling_size_MHz": 2.24, "highest_NQR_line_MHz": 0.652}, "O10": {"Vzz_1e21_V_per_m2": 2.33, "asymmetry": 0.58, "isotope": "17O", "quadrupole_coupling_size_MHz": 1.44, "highest_NQR_line_MHz": 0.408}}}, "structure": {"cell": {"a": 8.251, "b": 8.356, "c": 8.532, "alpha": 64.23, "beta": 86.19, "gamma": 74.15}, "sites": [["Cs", "2i", 0.1895, 0.2676, 0.4143], ["K", "2i", 0.3443, 0.526, 0.7756], ["Mo", "2i", 0.0509, 0.1988, 0.9623], ["Mo", "2i", 0.2723, 0.8342, 0.3072], ["Mo", "2i", 0.4656, 0.9317, 0.8574], ["O", "2i", 0.0857, 0.3769, 0.774], ["O", "2i", 0.0954, 0.8981, 0.1299], ["O", "2i", 0.0997, 0.6933, 0.9421], ["O", "2i", 0.1491, 0.8517, 0.4715], ["O", "2i", 0.2389, 0.1246, 0.1115], ["O", "2i", 0.2506, 0.0317, 0.814], ["O", "2i", 0.3442, 0.6, 0.372], ["O", "2i", 0.4536, 0.9065, 0.3594], ["O", "2i", 0.4805, 0.843, 0.0964], ["O", "2i", 0.491, 0.269, 0.1692]], "relaxed_in": "r²SCAN", "starting_structure": "a measured one from the Crystallography Open Database"}, "ground_state": {"method": "r²SCAN", "program": "dft", "energy_above_hull_meV_per_atom": 0, "magnetic_order": "none"}, "notes_on_the_results": {"notes": ["Where the asymmetry is near 1, Vzz's sign and axis say little."]}, "run_times": {"this_property": ["r²SCAN single point with electric field gradients (30 atoms, 80 k-points): 27 s on 16 vCPUs (AMD EPYC)."]}}